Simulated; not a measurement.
{"formula": "ReH7C2O5", "space_group": "P-1", "property": "orbital make-up of the electronic states", "method": {"name": "r²SCAN+rVV10, with Löwdin's projections of the states", "program": "our DFT code", "known_error": "In our tests on 61 crystals, our DFT code and VASP agreed within 0.05 eV on a centre and 1 point on a share nine times in ten, but another choice of orbitals often changes a share by 10 to 60% of itself, and typically moves a centre by 0.1 eV, or by 0.3 for an early metal's d and 0.7 for a metal's p."}, "notes": ["Our DFT code projects the states on free atoms' orbitals, made orthogonal by Löwdin's method, and our own script averages over energy, so counts and shares are approximate.", "A shell's centre is the mean energy of the middle 80% of its filled states, over all its element's atoms, and its marks are the means around their 10% and 90% points. Its count includes its share of the bonds, so a formally empty shell has one too.", "Energies are from the valence-band top, and states are counted down to −12 eV. A shell may have gaps between its marks, so its centre is a mean and needn't be a level. Weight in a distant band can pull a mark far out, and the centre too.", "The shares of the highest filled and the lowest empty state are means over any states that are degenerate with them. Those within 0.3 eV can differ, since a flatter band nearby can outweigh that state.", "The rest of the states lies in shells that aren't named, such as most elements' outer s, or in no orbital, as between the atoms. Most metals' empty p shells aren't projected on, so their neighbours' counts and shares take in part of that weight.", "These states are calculated without spin–orbit coupling, which would split Re 5d.", "The remaining notes are on the crystal's structure and ground state.", "In a crystal of molecules, the gap in r²SCAN+rVV10 was typically 35 to 45% narrower than by G₀W₀ in our tests."], "caution": "Some of these results are doubtful; see the notes after them.", "values": {"filled_shells": {"Re 5d": {"electrons_per_atom": 3.9, "centre_eV": -4.26, "lower_mark_eV": -6.2, "upper_mark_eV": -3.1}, "H 1s": {"electrons_per_atom": 0.7, "centre_eV": -5.05, "lower_mark_eV": -10.9, "upper_mark_eV": -0.8}, "C 2p": {"electrons_per_atom": 3.0, "centre_eV": -3.87, "lower_mark_eV": -6.2, "upper_mark_eV": -1.1}, "O 2p": {"electrons_per_atom": 4.7, "centre_eV": -2.63, "lower_mark_eV": -6.3, "upper_mark_eV": -0.4}}, "shares_within_0.3_eV_of_the_valence_band_top_percent": {"O 2p": 77, "H 1s": 12, "C 2p": 9, "the rest": 2}, "shares_within_0.3_eV_of_the_conduction_band_bottom_percent": {"Re 5d": 52, "O 2p": 41, "C 2p": 1, "H 1s": 1, "the rest": 5}, "shares_of_the_highest_filled_state_percent": {"O 2p": 78, "H 1s": 12, "C 2p": 9, "the rest": 1}, "shares_of_the_lowest_empty_state_percent": {"Re 5d": 52, "O 2p": 39, "C 2p": 2, "H 1s": 2, "the rest": 5}}, "structure": {"cell": {"a": 6.175, "b": 6.555, "c": 7.863, "alpha": 109.55, "beta": 100.79, "gamma": 109.32}, "sites": [["Re", "2i", 0.03, 0.2644, 0.1761], ["H", "2i", 0.1064, 0.1502, 0.6691], ["H", "2i", 0.2477, 0.4155, 0.8876], ["H", "2i", 0.36, 0.9689, 0.3184], ["H", "2i", 0.3795, 0.2054, 0.8394], ["H", "2i", 0.3412, 0.7876, 0.5754], ["H", "2i", 0.422, 0.244, 0.5134], ["H", "2i", 0.5178, 0.7704, 0.8373], ["C", "2i", 0.2098, 0.2271, 0.8212], ["C", "2i", 0.4637, 0.1631, 0.3863], ["O", "2i", 0.0698, 0.3079, 0.4086], ["O", "2i", 0.0637, 0.1048, 0.9098], ["O", "2i", 0.1845, 0.5388, 0.1842], ["O", "2i", 0.2714, 0.7931, 0.9122], ["O", "2i", 0.3999, 0.2628, 0.2568]], "relaxed_in": "r²SCAN+rVV10", "starting_structure": "a measured one from the Crystallography Open Database"}, "ground_state": {"method": "r²SCAN+rVV10", "program": "our DFT code", "energy_above_hull_meV_per_atom": 192, "magnetic_order": "none"}, "notes_on_the_results": {"notes": ["What a shell has below the lowest energy that is counted, as in the 2s bands of N, O and F, is left out, so its count can be short. That limit may run through a band here, so the marks and centres of H 1s may depend on it.", "The remaining notes are on the crystal's structure and ground state.", "Its volume ends 6% smaller than in the measured structure from which it began. The calculation leaves out thermal and zero-point expansion."]}, "run_times": {"this_property": ["Our DFT code, r²SCAN+rVV10 single point with density of states (30 atoms, 100 k-points, 800-point k-mesh for the density of states): 60 s on 16 vCPUs (AMD EPYC)."]}}